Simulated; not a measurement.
{"formula": "TaNbNiPd", "space_group": "P4mm", "property": "orbital make-up of the electronic states", "method": {"name": "r²SCAN, with Löwdin's projections of the states", "program": "our DFT code", "known_error": "In our tests on 61 crystals, our DFT code and VASP agreed within 0.05 eV on a centre and 1 point on a share nine times in ten, but another choice of orbitals often changes a share by 10 to 60% of itself, and typically moves a centre by 0.1 eV, or by 0.3 for an early metal's d and 0.7 for a metal's p."}, "notes": ["Our DFT code projects the states on free atoms' orbitals, made orthogonal by Löwdin's method, and our own script averages over energy, so counts and shares are approximate.", "A shell's centre is the mean energy of the middle 80% of its filled states, over all its element's atoms, and its marks are the means around their 10% and 90% points. Its count includes its share of the bonds, so a formally empty shell has one too.", "Energies are from the Fermi level, and states are counted down to −12 eV, or −17 for Ta 5d and Nb 4d. A shell may have gaps between its marks, so its centre is a mean and needn't be a level. Weight in a distant band can pull a mark far out, and the centre too.", "Densities of states are of both spins, and are converged to about 5%, except beside narrow peaks and in dips. Those at the Fermi level are averaged over about 0.1 eV, so beside a steep edge they take in its tail.", "The rest of the states lies in shells that aren't named, such as most elements' outer s, or in no orbital, as between the atoms. Most metals' empty p shells aren't projected on, so their neighbours' counts and shares take in part of that weight.", "These states are calculated without spin–orbit coupling, which would split Ta 5d."], "values": {"filled_shells": {"Ta 5d": {"electrons_per_atom": 3.9, "centre_eV": -2.82, "lower_mark_eV": -4.9, "upper_mark_eV": -0.9}, "Nb 4d": {"electrons_per_atom": 4.2, "centre_eV": -2.67, "lower_mark_eV": -5.0, "upper_mark_eV": -0.7}, "Ni 3d": {"electrons_per_atom": 8.8, "centre_eV": -2.23, "lower_mark_eV": -4.0, "upper_mark_eV": -1.2}, "Pd 4d": {"electrons_per_atom": 9.1, "centre_eV": -3.99, "lower_mark_eV": -5.3, "upper_mark_eV": -1.8}}, "states_at_the_fermi_level_per_eV_per_atom": 0.53, "mean_states_per_eV_per_atom_in_ranges_from_the_fermi_level": {"−1.5 to 0 eV": 0.81, "−0.3 to 0 eV": 0.45, "0 to 0.3 eV": 0.81, "0 to 1.5 eV": 0.83}, "shares_at_the_fermi_level_percent": {"Nb 4d": 34, "Ta 5d": 24, "Ni 3d": 12, "Pd 4d": 7, "the rest": 23}, "states_at_the_fermi_level_per_eV_per_atom_of_its_element": {"Ta 5d": 0.51, "Nb 4d": 0.73, "Ni 3d": 0.25, "Pd 4d": 0.16}}, "structure": {"cell": {"a": 3.209, "c": 5.989}, "sites": [["Ta", "1a", 0, 0, 0], ["Nb", "1b", 0.5, 0.5, 0.3014], ["Ni", "1b", 0.5, 0.5, 0.7986], ["Pd", "1a", 0, 0, 0.5482]], "relaxed_in": "r²SCAN", "starting_structure": "a calculated one from the Alexandria database"}, "ground_state": {"method": "r²SCAN", "program": "our DFT code", "energy_above_hull_meV_per_atom": 60, "magnetic_order": "none"}, "notes_on_the_results": {"notes": ["Within 1.5 eV of the Fermi level the density of states, per eV and atom and averaged over about 0.1 eV, is highest (1.65) at the lower end of that range. Within 1.5 eV of the Fermi level it is lowest (0.44) at −0.40 eV."]}, "run_times": {"this_property": ["Our DFT code, r²SCAN single point with density of states (4 atoms, 726 k-points, 4,400-point k-mesh for the density of states): 58 s on 4 vCPUs (Intel Xeon)."]}}